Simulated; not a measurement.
{"formula": "Na2PdO3", "space_group": "C2/m", "property": "lattice thermal conductivity", "of": {"temperature_K": 600}, "method": {"name": "the phonons' Boltzmann equation with three-phonon, four-phonon and isotope scattering, and wave-like tunnelling between branches, on forces from r²SCAN", "program": "The DFT code, phono3py 4.13 and FourPhonon 1.3, with our own scripts for the force constants", "known_error": "In our test of r²SCAN near 300 K on 44 crystals that are bonded in three dimensions, it lay typically 13% above single crystals' measured values and 50% above polycrystals', and one in ten was off by a factor of 2."}, "notes": ["The crystal is taken as perfectly ordered, and any mixing of its elements on one kind of site, as in a solid solution, would usually lower the conductivity, and greatly if their masses differ widely.", "The conductivity is a mean over directions, for the perfect lattice as it is at 0 K, whether or not that survives to this temperature.", "The force constants were fitted to the forces in 118 randomly displaced supercells, with Born charges found by perturbation theory with r²SCAN.", "The strongest bonds set the cubic forces' share, which says little of a loosely held atom.", "The carriers' medians are weighted by the heat that each mode carries, and that of the free path needn't be the product of the other two. These medians follow whichever modes still carry the heat, so more scattering can raise them.", "The carriers' speed along a direction is only its part that way, and the figures that name no direction are of the mean.", "Branches are counted from the lowest at each wavevector.", "The phonons' mesh has 810 wavevectors, and a listed mode's share of the heat is that of all its equivalent wavevectors together. The modes nearest Γ also stand for the longer waves that the mesh misses, so their shares, and those of the lowest frequencies, depend on the mesh. The four-phonon rates are sampled at random, so the lifetime and share of a mode that is scattered mostly that way can be far off.", "Tunnelling between branches is in the conductivity, and is left out of the shares of the heat and of the medians.", "An element's sites are numbered in the order in which the structure lists them.", "Wavevectors q are in the reciprocal axes of the conventional cell.", "The remaining notes are on the crystal's structure and ground state.", "In our tests on compounds of Rh, Ir, Pd, Pt or Au with oxygen or a halogen, the gap in r²SCAN was typically 30 to 50% narrower than HSE06's, which may itself be too wide."], "values": {"conductivity_W_per_m_K": 5.1, "conductivity_by_axis_W_per_m_K": {"a": 6.7, "b": 5.7, "c": 3.5}, "principal_conductivities_W_per_m_K": [3.1, 5.7, 6.7], "isotopically_pure_conductivity_W_per_m_K": 5.2, "conductivity_in_100_nm_grains_W_per_m_K": 4.3, "conductivity_by_axis_within_one_100_nm_grain_W_per_m_K": {"a": 5.4, "b": 4.9, "c": 2.8}, "frequency_below_which_heat_is_carried_in_100_nm_grains_cm-1": {"50%": 104, "90%": 247}, "percent_of_heat_by_the_lowest_three_branches_in_100_nm_grains": 75, "lattice_thermal_diffusivity_mm2_per_s": 1.5, "isochoric_heat_capacity_MJ_per_m3_K": 3.53, "heat_carriers": {"median_free_path_nm": 14, "median_speed_km_per_s": 3.4, "median_lifetime_ps": 4.0, "percent_of_heat_capacity_that_carries_half_the_heat": 1.7}, "heat_carriers_along_the_best_direction": {"median_speed_km_per_s": 2.7, "median_lifetime_ps": 3.7, "percent_of_heat_capacity_that_carries_half_the_heat": 1.0}, "heat_carriers_along_the_worst_direction": {"median_speed_km_per_s": 2.2, "median_lifetime_ps": 4.9, "percent_of_heat_capacity_that_carries_half_the_heat": 0.58}, "frequency_below_which_heat_is_carried_cm-1": {"50%": 99, "90%": 233}, "percent_of_heat_by_frequency_cm-1": {"0 to 50": 17, "50 to 100": 34, "100 to 150": 28, "150 to 200": 5, "200 to 250": 7, "250 to 300": 3, "300 to 350": 1, "over 350": 5}, "percent_of_heat_by_branch": {"1": 31, "2": 25, "3": 23, "4": 1, "5": 1, "6": 1, "7 to 36": 18}, "modes_that_carry_the_most_heat": [{"branch": 3, "at": "q = (1/9, 0, 0)", "equivalent_wavevectors": 2, "frequency_cm-1": 45, "speed_km_per_s": 6.2, "lifetime_ps": 25, "percent_of_heat": 3.0}, {"branch": 1, "at": "q = (1/9, 0, −1/9)", "equivalent_wavevectors": 2, "frequency_cm-1": 27, "speed_km_per_s": 3.4, "lifetime_ps": 48, "percent_of_heat": 1.7}, {"branch": 3, "at": "q = (0, 0, 1/9)", "equivalent_wavevectors": 2, "frequency_cm-1": 39, "speed_km_per_s": 5.5, "lifetime_ps": 19, "percent_of_heat": 1.7}, {"branch": 3, "at": "q = (1/9, 1/5, −1/9)", "equivalent_wavevectors": 4, "frequency_cm-1": 66, "speed_km_per_s": 6.1, "lifetime_ps": 7.9, "percent_of_heat": 1.5}, {"branch": 2, "at": "q = (1/9, 0, −1/9)", "equivalent_wavevectors": 2, "frequency_cm-1": 28, "speed_km_per_s": 3.4, "lifetime_ps": 37, "percent_of_heat": 1.3}, {"branch": 1, "at": "q = (1/9, 0, 1/9)", "equivalent_wavevectors": 2, "frequency_cm-1": 40, "speed_km_per_s": 3.5, "lifetime_ps": 44, "percent_of_heat": 1.2}, {"branch": 3, "at": "q = (0, 1/5, 0)", "equivalent_wavevectors": 2, "frequency_cm-1": 47, "speed_km_per_s": 6.5, "lifetime_ps": 9.1, "percent_of_heat": 1.2}, {"branch": 3, "at": "q = (1/9, 1/5, 0)", "equivalent_wavevectors": 4, "frequency_cm-1": 68, "speed_km_per_s": 6.5, "lifetime_ps": 5.0, "percent_of_heat": 1.1}], "heat_capacity_weighted_anharmonic_linewidth_percent_of_frequency": 2.9, "that_linewidth_without_four_phonon_scattering_percent": 1.4, "cubic_forces_at_classical_thermal_displacements_percent_of_harmonic": 22, "four_phonon_percent_of_heat_carrying_phonons_scattering": 22, "tunnelling_percent_of_conductivity": 10}, "structure": {"cell": {"a": 5.374, "b": 9.307, "c": 5.589, "beta": 108.99}, "sites": [["Na", "2a", 0, 0, 0], ["Na", "2d", 0, 0.5, 0.5], ["Na", "4g", 0, 0.3411, 0], ["Pd", "4h", 0, 0.167, 0.5], ["O", "4i", 0.2089, 0, 0.7098], ["O", "8j", 0.2478, 0.1817, 0.2905]], "relaxed_in": "r²SCAN", "starting_structure": "a calculated one from the Open Quantum Materials Database"}, "ground_state": {"method": "r²SCAN", "program": "dft", "energy_above_hull_meV_per_atom": 0, "magnetic_order": "none"}, "notes_on_the_results": {"notes": ["The direction of the lowest principal value lies along the normal to a and b.", "The conductivity would be 39% higher without four-phonon scattering, and unchanged in the relaxation-time approximation.", "Our own correction for the longest sound waves, which phono3py's mesh samples poorly, gives 7% of the conductivity.", "The grains' walls are taken to scatter every phonon. The conductivity in grains includes 0.52 W/(m K) of tunnelling, which was calculated again with the walls' scattering added to the modes' widths. The values by axis within one grain include tunnelling.", "Tunnelling isn't calculated again for the mean values without four-phonon scattering and with one isotope of each element, but is held at 0.52 W/(m K).", "By the fitted force constants, the lowest optical mode at Γ is 142 cm⁻¹, with 86% of its kinetic energy on Na (57% on Na3 and 28% on Na1) and 11% on Pd; and the lowest mode of the waves that double the cell, at q = (0, 0, 1/2), is 77 cm⁻¹, moving the atoms mostly along b, with 68% of its kinetic energy on Pd and 25% on O (17% on O2). A mode can be low because its atoms are heavy, so these shares needn't show which atom is held most loosely.", "A separate calculation of its harmonic spectrum, by frozen waves, found no imaginary mode at its own wavevectors."]}, "run_times": {"this_property": ["Drawing of randomly displaced supercells: 2 s on 4 vCPUs (AMD EPYC).", "r²SCAN single point, 86 runs: from 8 s (48 atoms, 12 k-points) to 25 s (60 atoms, 24 k-points) on 16 vCPUs, summing to 19 min.", "r²SCAN single point, 36 runs: from 17 s (36 atoms, 12 k-points) to 27 s (36 atoms, 18 k-points) on 4 vCPUs (AMD EPYC), summing to 13 min.", "r²SCAN DFPT permittivity and Born charges with their ground state (12 atoms, 5×5×5 k-mesh, further k-points of its own for the field's response): 20 s on 16 vCPUs (AMD EPYC).", "phono3py and FourPhonon, phonon Boltzmann transport with three-phonon scattering and randomly sampled four-phonon processes, after a fit of force constants to given forces (12 atoms, 810 three-phonon q-points): 5.9 min on 16 vCPUs (Intel Xeon).", "Together these used 7.7 vCPU-hours."]}}